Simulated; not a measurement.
{"formula": "Nb2Rh9Pd", "space_group": "P4/mmm", "property": "plasma frequency and Fermi velocity", "method": {"name": "r²SCAN", "program": "The DFT code and BoltzTraP2 26.3.1", "known_error": "In our tests on 28 metals, its plasma frequencies missed the measured ones by 13% in the median and were mostly too high, most of all in the magnets Fe and FeSn, at 1.7 and 2.6 times the measured."}, "notes": ["BoltzTraP2 interpolated the bands from 1944 irreducible k-points. The sums over the Fermi surface are at 300 K, without spin–orbit coupling. The plasma frequency is Drude's, unscreened. All electrons are taken to have one mean free path λ, which isn't calculated. Correlations that make electrons heavier are left out."], "values": {"plasma_frequency_eV": 4.98, "rms_fermi_velocity_1e5_m_per_s": 4.18, "resistivity_times_mean_free_path_1e-16_ohm_m2": 9.09, "lowest_plasma_frequency_eV": 4.08, "highest_plasma_frequency_eV": 5.37, "resistivity_times_mean_free_path_along_best_axis_1e-16_ohm_m2": 7.87, "resistivity_times_mean_free_path_along_worst_axis_1e-16_ohm_m2": 13.2}, "structure": {"cell": {"a": 3.857, "c": 11.563}, "sites": [["Nb", "2g", 0, 0, 0.3303], ["Rh", "1c", 0.5, 0.5, 0], ["Rh", "2e", 0, 0.5, 0.5], ["Rh", "2h", 0.5, 0.5, 0.334], ["Rh", "4i", 0, 0.5, 0.1689], ["Pd", "1a", 0, 0, 0]], "relaxed_in": "r²SCAN", "starting_structure": "a calculated one from the Alexandria database"}, "ground_state": {"method": "r²SCAN", "program": "dft", "energy_above_hull_meV_per_atom": 31, "magnetic_order": "none"}, "notes_on_the_results": {"notes": ["The plasma frequency is 5.37 eV in the ab plane and 4.08 along c, with a root mean square of 4.98. On their own k-mesh, these sums have 0.78 states per eV and atom at the Fermi level.", "The resistivity times λ is 7.87 × 10⁻¹⁶ Ω m² in the ab plane and 13.2 along c, with a harmonic mean of 9.09."]}, "run_times": {"this_property": ["r²SCAN single point with band energies (12 atoms, 256 k-points, bands at 56 k-points): 29 s on 4 vCPUs (Intel Xeon).", "r²SCAN single point with band energies, 11 runs (12 atoms, 256 k-points): from 8 s (bands at 126 k-points) to 45 s (bands at 320 k-points) on 16 vCPUs, summing to 4.5 min.", "BoltzTraP2, band interpolation and Boltzmann transport, 5 runs (12 atoms, 16 bands): from 4 s (56 irreducible k-points) to 31 s (1,944 irreducible k-points) on 4 vCPUs (Intel Xeon), summing to 58 s.", "Together these used 78 vCPU-minutes."]}}